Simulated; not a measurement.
{"formula": "Zr3NiO", "space_group": "Cmcm", "property": "surface energy and work function", "of": {"face": "(0 2 1)", "terminations": ["half a plane of Zr, with O at 0.55 Å beneath it as cut", "half a plane of Zr, with Ni at 0.67 Å beneath it as cut"]}, "method": {"name": "r²SCAN on a slab", "program": "dft", "known_error": "In our r²SCAN tests, work functions were 0.2 eV too low on average and up to 0.7 (37 faces of 16 crystals), and five elements' mean surface energies within 21% of measurement; compounds' are untested."}, "notes": ["The slab has no spin, so any moment that Ni would take up at the face is left out.", "The surface stress is rough: in our test on one face of a metal, it went from 0.8 to 1.9 N/m with the mesh and the thickness.", "The cut leaves half of one plane on each side, and a face that ends in a whole plane can have very different values.", "The slab's two sides differ, so its energy and stress are their means, and any pair of numbers is in the order of the terminations.", "The slab is bare and stoichiometric. A learned potential (PET-OMat) chose its cut and starting positions, from which r²SCAN relaxed it, with its middle held. A reconstruction may have been missed, and no other thickness was tried."], "structure": {"cell": {"a": 3.334, "b": 10.944, "c": 8.79}, "sites": [["Zr", "4c", 0, 0.0658, 0.25], ["Zr", "8f", 0, 0.3649, 0.0595], ["Ni", "4c", 0, 0.7558, 0.25], ["O", "4a", 0, 0, 0]], "relaxed_in": "r²SCAN", "starting_structure": "a calculated one from the Materials Project", "slab": {"atoms": 60, "thickness_A": 13.9, "surface_cell": {"a": 3.33, "b": 20.71, "gamma": 90.0}}}, "values": {"mean_surface_energy_J_per_m2": 2.06, "work_function_eV": [3.65, 3.85], "mean_tensile_surface_stress_averaged_over_directions_N_per_m": 1.9, "outer_atoms_move_out_from_slab_middle_A": [{"Zr": -0.38}, {"Zr": -0.09}]}, "ground_state": {"method": "r²SCAN", "program": "dft", "energy_above_hull_meV_per_atom": 0, "magnetic_order": "none"}, "notes_on_the_results": {"notes": ["The cut breaks 26.1 Zr–Zr (3.14 to 3.28 Å), 14.5 Zr–Ni (2.67 to 3.02 Å) and 8.7 Zr–O (2.29 to 2.31 Å) bonds per nm², for the two new faces together.", "Another cut of this face gives 2.02 J/m², as the mean of its two sides."]}, "run_times": {"this_property": ["The learned potential PET-OMat, first guess at the structure, which DFT may not use (10 atoms): 9 s on 4 vCPUs (AMD EPYC).", "The learned potential PET-OMat, screening and relaxations of candidate slabs, 3 runs (at most 112 atoms): from 30 s (1 face) to 2.6 min (14 faces) on 16 vCPUs, summing to 4.4 min.", "r²SCAN relaxation in a fixed cell, 6 runs (cell with vacuum): from 61 s (30 atoms, 55 k-points, 5 steps) to 4.4 min (60 atoms, 22 k-points, 6 steps) on 16 vCPUs (AMD EPYC), summing to 14 min.", "r²SCAN single point, 12 runs: from 27 s (10 atoms, 1,360 k-points) to 3.1 min (60 atoms, 51 k-points, cell with vacuum) on 16 vCPUs (AMD EPYC), summing to 15 min.", "Together these used 8.8 vCPU-hours.", "These runs were for 6 cuts of its faces together."]}}